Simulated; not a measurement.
{"formula": "ZrAu9", "space_group": "C2/m", "property": "relaxed structure and formation energy", "method": {"name": "r²SCAN", "program": "dft", "known_error": "On alloys and other crystals with few anions or none in our tests, it missed measured formation enthalpies by 0.05 eV per atom and volumes by 1.5% on average. Its competing phases and elements may have used any of our builds. Put on one zero, their energies agreed within 0.13 meV per atom in nine of ten, but about one magnetic run in fifty ended in another state."}, "notes": ["A learned potential took the relaxation's first steps, and DFT finished it. No distortion of lower symmetry was looked for, except any that an order of spins or orbitals brings, so the crystal may be unstable against one.", "The values with spin–orbit coupling rest on a further run, with no atom moved. All the others leave it out.", "The hull is built from a list of measured and predicted phases of these elements, in the same method. Most of those were relaxed by a learned potential and then loosely by DFT, which in a few left the potential's cell as it was.", "In our tests the cohesive energies of 22 transition metals missed by 0.4 eV per atom on average, and a compound carries its elements' errors in proportion.", "The states at the Fermi level are averaged over about 0.1 eV.", "A label such as Au1 counts that element's sites, in the structure's order.", "The formation energy is relative to ω-Zr (lower in r²SCAN than its usual form) and fcc Au.", "Our list of phases has no other structure of this formula, so none was compared."], "structure": {"cell": {"a": 9.242, "b": 4.128, "c": 9.364, "beta": 91.85}, "sites": [["Zr", "2a", 0, 0, 0], ["Au", "2d", 0, 0.5, 0.5], ["Au", "4i", 0.0999, 0, 0.2998], ["Au", "4i", 0.2022, 0, 0.599], ["Au", "4i", 0.298, 0, 0.9022], ["Au", "4i", 0.4065, 0, 0.2002]], "relaxed_in": "r²SCAN", "before_relaxation": {"source": "a calculated one, made by putting other elements into a structure from the Materials Project or the Crystallography Open Database and relaxing it with the learned potential PET-OMat", "space_group": "C2/m", "cell": {"a": 9.349, "b": 4.122, "c": 9.462, "beta": 92.06}, "sites": [["Zr", "2a", 0, 0, 0], ["Au", "2d", 0, 0.5, 0.5], ["Au", "4i", 0.1013, 0, 0.2986], ["Au", "4i", 0.2009, 0, 0.5994], ["Au", "4i", 0.2986, 0, 0.9026], ["Au", "4i", 0.4063, 0, 0.199]]}}, "values": {"formation_energy_eV_per_atom": -0.209, "energy_above_hull_meV_per_atom": 23, "cohesive_energy_eV_per_atom": 3.86, "band_gap_eV": 0.0, "states_at_fermi_level_per_eV_per_atom": 0.35, "unenhanced_sommerfeld_coefficient_mJ_per_K2_per_mol_of_atoms": 0.82, "density_g_per_cm3": 17.34, "volume_Å3_per_atom": 17.85, "magnetic_order": "none", "formation_energy_with_spin_orbit_eV_per_atom": -0.218, "band_gap_with_spin_orbit_eV": 0.0, "states_at_fermi_level_with_spin_orbit_per_eV_per_atom": 0.36, "dimensions_of_bonding": 3, "is_polar": false, "nearest_neighbours_Å": {"Au–Au": 2.87, "Zr–Au": 2.91}, "neighbours": {"Zr": "12 Au (4 at 2.91, 4 at 2.93 and 4 at 2.94 Å) [cuboctahedron]", "Au1": "12 Au at 2.91 to 2.96 Å [cuboctahedron]", "Au2": "11 Au at 2.87 to 3.01 Å and 1 Zr at 2.93 Å [cuboctahedron]", "Au3": "12 Au at 2.90 to 2.99 Å [cuboctahedron]", "Au4": "3 Zr (2 at 2.91 and 1 at 2.93 Å) and 9 Au at 2.92 to 2.97 Å [cuboctahedron]", "Au5": "10 Au at 2.87 to 3.01 Å and 2 Zr at 2.94 Å [cuboctahedron]"}, "lowest_mixture_of_other_formulas": [{"formula": "ZrAu4", "space_group": "Pnma", "share_of_atoms": 0.5, "formation_energy_eV_per_atom": -0.464, "structure_is_from": "the Materials Project"}, {"formula": "Au", "share_of_atoms": 0.5}], "energy_above_that_mixture_meV_per_atom": 23}, "notes_on_the_results": {"notes": ["The relaxed crystal is itself among the listed phases, one built by analogy with a form of HfAu₉.", "No lower state came from starting with parallel or opposed spins."]}, "run_times": {"relaxation_and_ground_state": ["The learned potential PET-MAD, first guess at the structure, which DFT may not use (10 atoms): 14 s on 4 vCPUs (AMD EPYC).", "r²SCAN single point, 3 runs (10 atoms): from 11 s (180 k-points, light settings) to 17 s (48 k-points, spin-polarised) on 4 vCPUs (AMD EPYC), summing to 41 s.", "r²SCAN single point, 8 runs: from 5 s (10 atoms, 180 k-points, spin-polarised, light settings) to 31 s (20 atoms, 96 k-points, spin-polarised, light settings) on 16 vCPUs (AMD EPYC), summing to 2.2 min.", "r²SCAN relaxation, 2 runs (10 atoms, 5 steps): 13 s (192 k-points) and 18 s (576 k-points) on 16 vCPUs (AMD EPYC).", "r²SCAN single point with band energies (10 atoms, 288 k-points, bands at 347 k-points): 15 s on 16 vCPUs (AMD EPYC).", "r²SCAN single point with density of states (10 atoms, 144 k-points, 1,152-point k-mesh for the density of states): 20 s on 16 vCPUs (AMD EPYC).", "r²SCAN+SOC single point with density of states (10 atoms, 144 k-points, 1,152-point k-mesh for the density of states): 57 s on 16 vCPUs (AMD EPYC).", "Together these used 71 vCPU-minutes."]}}